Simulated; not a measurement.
{"formula": "CaTa4O11", "space_group": "P6_322", "property": "thermal expansion", "method": {"name": "the quasi-harmonic approximation to first order (Grüneisen's relation), by finite displacements in r²SCAN", "program": "The DFT code for the forces and stresses, with our own scripts for the phonons and their sums", "known_error": "In our test of r²SCAN on 31 insulators without moments, mostly simple and all bonded in three dimensions, the mean coefficient near 300 K was typically 9% from the measured one, and nine in ten were within 20%, while the seven whose axes were compared, all uniaxial, were typically 1 × 10⁻⁶/K off along an axis and 4 at worst, which a crystal that expands more may exceed."}, "notes": ["The phonons are frozen waves at 2 special wavevectors, in supercells of up to 64 atoms, with the crystal pulled and pushed by up to 0.8%.", "The modes and the stiffness are kept as at 0 K, so above 300 K a real crystal's coefficient usually rises further than these do.", "The full quasi-harmonic approximation, which lets the crystal soften as it swells and here, as a simplification, takes each frequency as a straight line in the strain, tends to overshoot in insulators.", "The listed modes are at the volume of 0 K, and their Grüneisen parameters are for pressure from all sides. A single mode's is less sure than a group's, above all at a low frequency.", "Left out are defects, melting and other changes of phase, and any anharmonicity beyond the modes' shift with strain.", "A mean coefficient is over the directions, and at one temperature unless a range is named. The bulk moduli are Reuss's bound. Those at 0 and 300 K are the static lattice's at those temperatures' volumes, so they have only the softening that comes from swelling. The modes are grouped by frequency, and their Grüneisen parameters are weighted by heat capacity. Those, the thermal pressures and any compliances are at the volume of 0 K with zero-point motion, and the mean coefficient is the thermal pressure over three times the modulus there.", "The values leave out spin–orbit coupling.", "The remaining notes are on the crystal's structure and ground state.", "In a wide-gap oxide of Ti, V, Nb, Ta, Mo or W, the gap in r²SCAN is typically 0 to 15% below the measured edge of absorption, by our tests.", "With spin–orbit coupling a gap in r²SCAN is usually too narrow, so it needn't be nearer the real one than the gap without."], "values": {"mean_linear_expansion_at_300_K_1e-6_per_K": 4.4, "expansion_by_axis_at_300_K_1e-6_per_K": {"a": 7.4, "b": 7.4, "c": -1.7}, "thermal_pressure_by_axis_at_300_K_MPa_per_K": {"a": 3.0, "b": 3.0, "c": 1.0}, "compliances_at_0_K_per_TPa": {"S11 + S12": 2.73, "S13": -0.8, "S33": 3.09}, "mean_linear_expansion_by_temperature_1e-6_per_K": {"100 K": 1.9, "200 K": 3.4, "300 K": 4.4, "400 K": 5.0, "500 K": 5.3, "700 K": 5.7, "1000 K": 5.9, "1300 K": 6.0}, "mean_linear_expansion_from_300_to_1000_K_1e-6_per_K": 5.5, "fully_quasi_harmonic_expansion_at_300_K_1e-6_per_K": 4.6, "mean_gruneisen_parameter_at_300_K": 1.02, "mean_frequency_by_third_of_the_modes_cm-1": {"lowest": 147, "middle": 323, "highest": 646}, "gruneisen_parameter_by_third_of_the_modes": {"lowest": 1.1, "middle": 0.7, "highest": 1.5}, "part_of_mean_expansion_by_third_of_the_modes_1e-6_per_K": {"lowest": 1.9, "middle": 1.1, "highest": 1.4}, "thermal_pressure_at_300_K_MPa_per_K": 2.5, "zero_point_swelling_percent_of_volume": 0.54, "volume_at_300_K_Å3_per_atom": 12.97, "density_at_300_K_g_per_cm3": 7.52, "static_bulk_modulus_GPa": 189, "bulk_modulus_at_0_K_GPa": 187, "bulk_modulus_at_300_K_GPa": 186, "heat_capacity_at_constant_pressure_at_300_K_J_per_K_mol_atoms": 18.9, "specific_heat_at_300_K_J_per_g_K": 0.321, "calculated_wavevectors": [{"at": "A", "percent_of_zone": 25.0, "modes_as_cm-1_and_gruneisen_parameter": [[40, 0.3], [40, 0.3], [47, 0.1], [47, 0.1], [90, 0.6], [90, 0.6], [91, -0.1], [91, -0.1], [110, -0.5], [110, -0.5], [129, 1.1], [129, 1.1], [131, 3.3], [131, 3.3], [140, 0.1], [140, 0.1], [170, 0.81], [170, 0.81], [170, 1.79], [170, 1.79], [172, 1.87], [172, 1.87], [193, 0.53], [193, 0.53], [197, -0.25], [197, -0.25], [203, -1.47], [203, -1.47], [215, 0.61], [215, 0.61], [222, -0.58], [222, -0.58], [222, 1.23], [222, 1.23], [236, 1.25], [236, 1.25], [248, 0.31], [248, 0.31], [250, 0.88], [250, 0.88], [274, 1.43], [274, 1.43], [314, 0.91], [314, 0.91], [315, 0.8], [315, 0.8], [316, 0.56], [316, 0.56], [337, 0.45], [337, 0.45], [342, 0.38], [342, 0.38], [343, 0.41], [343, 0.41], [372, 1.29], [372, 1.29], [388, 1.46], [388, 1.46], [401, 0.18], [401, 0.18], [403, 1.32], [403, 1.32], [414, 1.29], [414, 1.29], [465, 0.54], [465, 0.54], [475, 0.19], [475, 0.19], [491, 2.38], [491, 2.38], [495, 2.43], [495, 2.43], [538, 1.74], [538, 1.74], [539, 0.82], [539, 0.82], [575, 1.96], [575, 1.96], [631, 1.73], [631, 1.73], [632, 2.11], [632, 2.11], [645, 1.82], [645, 1.82], [673, 1.82], [673, 1.82], [683, 1.74], [683, 1.74], [828, 1.02], [828, 1.02], [883, 1.18], [883, 1.18], [885, 1.17], [885, 1.17], [896, 1.02], [896, 1.02]]}, {"at": "L", "percent_of_zone": 75.0, "modes_as_cm-1_and_gruneisen_parameter": [[55, 7.7], [55, 7.7], [67, -0.2], [67, -0.2], [88, 2.4], [88, 2.4], [99, 0.0], [99, 0.0], [118, 1.4], [118, 1.4], [125, 0.3], [125, 0.3], [132, 0.6], [132, 0.6], [143, 0.1], [143, 0.1], [159, 1.6], [159, 1.6], [175, 1.03], [175, 1.03], [179, 1.64], [179, 1.64], [184, 1.54], [184, 1.54], [198, 1.49], [198, 1.49], [202, 0.02], [202, 0.02], [212, -0.78], [212, -0.78], [221, 0.37], [221, 0.37], [226, 0.68], [226, 0.68], [231, -0.07], [231, -0.07], [244, 0.34], [244, 0.34], [270, 0.43], [270, 0.43], [281, 1.21], [281, 1.21], [289, 0.47], [289, 0.47], [293, 0.18], [293, 0.18], [316, 1.04], [316, 1.04], [320, 0.35], [320, 0.35], [327, 0.36], [327, 0.36], [359, 0.57], [359, 0.57], [367, 0.84], [367, 0.84], [399, 1.21], [399, 1.21], [406, 0.89], [406, 0.89], [416, 1.13], [416, 1.13], [424, 0.84], [424, 0.84], [451, 0.82], [451, 0.82], [479, 0.98], [479, 0.98], [496, 1.64], [496, 1.64], [511, 1.8], [511, 1.8], [534, 1.46], [534, 1.46], [559, 1.88], [559, 1.88], [595, 1.87], [595, 1.87], [609, 1.78], [609, 1.78], [634, 1.8], [634, 1.8], [654, 1.82], [654, 1.82], [671, 1.77], [671, 1.77], [715, 1.8], [715, 1.8], [797, 1.27], [797, 1.27], [848, 1.11], [848, 1.11], [879, 1.05], [879, 1.05], [902, 1.03], [902, 1.03]]}]}, "measured": ["Measured: density 7.6 g/cm³ (X-ray density).", "Measured: density 7.54 g/cm³ (calciotantite).", "Measured: volume 12.84 Å³/atom (diffraction)."], "structure": {"cell": {"a": 6.222, "c": 12.287}, "sites": [["Ca", "2c", "1/3", "2/3", 0.25], ["Ta", "2d", "1/3", "2/3", 0.75], ["Ta", "6g", 0.6414, 0, 0], ["O", "4f", "1/3", "2/3", 0.034], ["O", "6g", 0.2457, 0, 0], ["O", "12i", 0.0545, 0.4343, 0.6557]], "relaxed_in": "r²SCAN", "starting_structure": "a measured one from the Crystallography Open Database"}, "ground_state": {"method": "r²SCAN", "program": "dft", "energy_above_hull_meV_per_atom": 0, "magnetic_order": "none"}, "notes_on_the_results": {"notes": ["As a check, a set that samples the zone more coarsely (one special wavevector, in a supercell of 64 atoms) gives a mean coefficient of 4.6 × 10⁻⁶/K and a mean Grüneisen parameter of 1.07, both at 300 K. Along an axis the two sets' coefficients differ by up to 0.4 × 10⁻⁶/K. Both sets were chosen by the learned potentials PET-OMAD and PET-MAD, which give 4.6 and 5.9 × 10⁻⁶/K for the mean coefficient at 300 K, on structures that the potentials relaxed and DFT didn't.", "In the coarser set of wavevectors, the Grüneisen parameters of the groups of modes differ by up to 0.17, and their mean frequencies by up to 1%.", "Modes with a negative Grüneisen parameter cancel 4% of what the rest adds to the mean coefficient. In the coarser set that share is 3%.", "In DFT the crystal has no imaginary mode at the wavevectors that were calculated for these numbers, near the volume that zero-point motion gives it. It is stable throughout the zone in the learned potentials PET-OMAD, PET-MAD and PET-OMat, on structures that the potentials relaxed and DFT didn't.", "A separate calculation of its harmonic spectrum, by frozen waves, found no imaginary mode at its own wavevectors."]}, "run_times": {"this_property": ["The learned potential PET-OMAD, relaxation, and quasi-harmonic phonons in supercells (32-atom unit cell): 1.9 min on 16 vCPUs (Intel Xeon).", "The learned potential PET-MAD, relaxation, and quasi-harmonic phonons in supercells (32-atom unit cell): 2.5 min on 16 vCPUs (Intel Xeon).", "The learned potential PET-OMat, relaxation, and quasi-harmonic phonons in supercells (32-atom unit cell): 3.3 min on 16 vCPUs (AMD EPYC).", "r²SCAN single point, 22 runs (32 atoms, 75 k-points): 25 to 46 s each on 4 vCPUs (AMD EPYC), summing to 12 min.", "r²SCAN single point, 128 runs (64 atoms, 16 k-points): 17 to 36 s each on 16 vCPUs (AMD EPYC), summing to 55 min.", "Together these used 18 vCPU-hours."]}}